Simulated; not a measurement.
{"formula": "SnTe3O8", "space_group": "Ia-3", "property": "phonon spectrum", "method": {"name": "harmonic phonons by finite displacements in r²SCAN", "program": "Our DFT code for the forces and phonopy 4.13 for the interpolation, with our own scripts for the force constants and sums", "known_error": "In our tests of r²SCAN, 11 of 136 crystals with a measured structure had an imaginary mode, and in 7 crystals whose lowest mode was at 20i to 73i cm⁻¹, VASP's lay within 9 cm⁻¹ of it."}, "notes": ["The force constants are from frozen waves at 3 distinct wavevectors, on a superlattice that is at least 19 Å across.", "The LO–TO splitting is from Born charges and ε∞ found by perturbation theory in our DFT code with r²SCAN.", "The zone's boundary is listed only where a wave doubles the cell.", "The dispersion's lines are in the reciprocal axes of the conventional cell, and run from Γ up to the wave that doubles the primitive cell. A point with * is interpolated, which is least sure for the lowest branches, and can make a real mode imaginary. At ζ = 0 the longitudinal modes have their shift for that direction. Only the lowest and the highest modes are listed, and … stands for the rest.", "A negative frequency is an imaginary one.", "The values leave out spin–orbit coupling.", "The remaining notes are on the crystal's structure and ground state.", "The gap in r²SCAN is typically 20 to 30% too narrow, by our tests."], "caution": "Some of these results are doubtful; see the notes after them.", "values": {"has_imaginary_modes": null, "highest_frequency_cm-1": 847, "optical_frequencies_at_gamma_cm-1": [25, 25, 25, 44, 44, 44, 75, 75, 75, 79, 79, 79, 94, 99, 99, 99, 110, 110, 115, 115, 115, 117, 118, 118, 118, 142, 142, 142, 147, 147, 147, 149, 149, 149, 154, 154, 159, 159, 159, 190, 190, 193, 193, 193, 193, 193, 193, 193, 210, 210, 210, 215, 215, 215, 222, 227, 239, 239, 239, 256, 256, 256, 275, 275, 275, 278, 278, 278, 287, 287, 292, 300, 300, 300, 300, 300, 316, 341, 341, 341, 351, 351, 351, 372, 372, 392, 392, 401, 401, 401, 410, 410, 410, 420, 420, 420, 428, 428, 428, 459, 462, 472, 472, 472, 475, 475, 475, 528, 528, 528, 536, 536, 543, 543, 543, 564, 564, 676, 676, 676, 706, 706, 706, 727, 727, 727, 743, 743, 743, 752, 752, 780, 786, 786, 786, 790, 790, 833, 847, 847, 847], "frequencies_at_zone_boundary_cm-1": {"H": [-10, 23, 23, 34, 34, 50, 61, 61, 75, 75, 75, 86, 86, 86, 93, 93, 93, 109, 109, 109, 109, 109, 109, 109, 117, 117, 117, 134, 134, 134, 147, 147, 147, 150, 150, 150, 161, 161, 164, 164, 164, 167, 176, 176, 176, 184, 184, 184, 195, 195, 197, 197, 205, 205, 205, 237, 238, 238, 238, 242, 242, 242, 261, 261, 261, 271, 283, 283, 283, 284, 284, 284, 285, 285, 294, 294, 294, 294, 314, 314, 324, 324, 324, 340, 359, 359, 359, 386, 386, 386, 404, 404, 404, 435, 435, 435, 449, 449, 449, 450, 450, 450, 459, 461, 463, 463, 474, 474, 487, 487, 487, 503, 503, 503, 549, 549, 549, 562, 562, 562, 679, 679, 696, 717, 717, 717, 729, 729, 729, 739, 739, 756, 756, 756, 788, 788, 788, 792, 792, 792, 827, 847, 847, 847], "N": [31, 31, 34, 34, 50, 50, 55, 55, 60, 60, 70, 70, 82, 82, 92, 92, 101, 101, 107, 107, 108, 108, 116, 116, 125, 125, 127, 127, 129, 129, 140, 140, 146, 146, 151, 151, 156, 156, 169, 169, 172, 172, 174, 174, 184, 184, 192, 192, 198, 198, 203, 203, 205, 205, 209, 209, 230, 230, 234, 234, 249, 249, 251, 251, 268, 268, 274, 274, 282, 282, 287, 287, 289, 289, 301, 301, 307, 307, 313, 313, 324, 324, 333, 333, 359, 359, 386, 386, 391, 391, 400, 400, 412, 412, 417, 417, 433, 433, 443, 443, 446, 446, 456, 456, 461, 461, 473, 473, 479, 479, 519, 519, 530, 530, 546, 546, 555, 555, 558, 558, 683, 683, 695, 695, 696, 696, 728, 728, 738, 738, 761, 761, 775, 775, 776, 776, 780, 780, 792, 792, 844, 844, 845, 845]}, "dispersion_cm-1": {"(ζ, 0, 0)": {"ζ = 0": [0, 0, 0, 25, 25, 25, 44, 44, 75, 75, 75, 78, 79, 79, 91, 94, 99, 99, 101, 110, 110, 115, 115, 115, 117, 118, 118, 118, 142, 142, "…", 786, 786, 790, 790, 813, 833, 847, 847, 847], "ζ = 1/2*": [22, 25, 28, 35, 37, 44, 53, 57, 69, 71, 72, 73, 77, 78, 97, "…", 802, 840, 842, 847, 847], "ζ = 1": [-10, 23, 23, 34, 34, 50, 61, 61, 75, 75, 75, 86, 86, 86, 93, 93, 93, 109, 109, 109, 109, 109, 109, 109, 117, 117, 117, 134, 134, 134, 147, 147, 147, "…", 756, 756, 756, 788, 788, 788, 792, 792, 792, 827, 847, 847, 847]}, "(ζ, ζ, 0)": {"ζ = 0": [0, 0, 0, 25, 25, 25, 44, 44, 75, 75, 75, 78, 79, 79, 91, 94, 99, 99, 101, 110, 110, 115, 115, 115, 117, 118, 118, 118, 142, 142, "…", 786, 786, 790, 790, 813, 833, 847, 847, 847], "ζ = 1/4*": [25, 26, 27, 29, 41, 43, 45, 56, 62, 63, 73, 77, 79, 80, 94, "…", 804, 839, 845, 846, 847], "ζ = 1/2": [31, 31, 34, 34, 50, 50, 55, 55, 60, 60, 70, 70, 82, 82, 92, 92, 101, 101, 107, 107, 108, 108, 116, 116, 125, 125, 127, 127, 129, 129, "…", 776, 776, 780, 780, 792, 792, 844, 844, 845, 845]}, "(ζ, ζ, ζ)": {"ζ = 0": [0, 0, 0, 25, 25, 25, 44, 44, 75, 75, 75, 78, 79, 79, 91, 94, 99, 99, 101, 110, 110, 115, 115, 115, 117, 118, 118, 118, 142, 142, "…", 786, 786, 790, 790, 813, 833, 847, 847, 847], "ζ = 1/2*": [30, 30, 30, 30, 54, 54, 54, 54, 71, 71, 71, 71, 80, 80, 80, 80, 106, 106, 106, 106, 110, 110, 110, 110, 127, 127, 127, 127, 135, 135, 135, 135, 145, 145, 145, 145, 171, 171, 171, 171, 172, 172, 172, 172, 186, 186, 186, 186, 204, 204, 204, 204, 204, 204, 204, 204, 235, 235, 235, 235, "…", 702, 702, 702, 702, 764, 764, 764, 764, 776, 776, 776, 776, 780, 780, 780, 780, 845, 845, 845, 845], "ζ = 1": [-10, 23, 23, 34, 34, 50, 61, 61, 75, 75, 75, 86, 86, 86, 93, 93, 93, 109, 109, 109, 109, 109, 109, 109, 117, 117, 117, 134, 134, 134, 147, 147, 147, "…", 756, 756, 756, 788, 788, 788, 792, 792, 792, 827, 847, 847, 847]}}, "density_of_states": {"bin_width_cm-1": 50, "percent_of_modes": [4, 8, 12, 11, 8, 9, 6, 5, 8, 6, 4, 3, 0, 3, 4, 7, 3], "percent_imaginary": "<0.1"}, "mean_frequency_cm-1": null, "zero_point_energy_meV_per_atom": null, "vibrational_entropy_J_per_K_mol_atoms": null, "isochoric_heat_capacity_J_per_K_mol_atoms": null}, "structure": {"cell": {"a": 11.256}, "sites": [["Sn", "8a", 0, 0, 0], ["Te", "24d", 0.2024, 0, 0.25], ["O", "16c", 0.1662, 0.1662, 0.1662], ["O", "48e", 0.0674, 0.1391, 0.5966]], "relaxed_in": "r²SCAN", "starting_structure": "a measured one from the Crystallography Open Database"}, "ground_state": {"method": "r²SCAN", "program": "our DFT code", "energy_above_hull_meV_per_atom": 0, "magnetic_order": "none"}, "notes_on_the_results": {"notes": ["It isn't settled whether any mode is imaginary. The lowest calculated mode is 10i cm⁻¹ at H. That mode's stiffness is within the calculation's noise of zero. It has 98% of its kinetic energy on O. O moves furthest.", "The optical frequencies at Γ are without the shift of the longitudinal modes, which takes none above the highest.", "The sums over the modes don't count as values, since they need every mode to be real, which is in doubt. With every imaginary mode taken as a real one of the same size, the sums over the zone give a mean frequency of 346 cm⁻¹, a zero-point energy of 64.3 meV per atom, and at 298 K an entropy of 22.5 and a heat capacity of 19.2 J/(K·mol of atoms). The lowest gap in the spectrum runs from 564 to 676 cm⁻¹."]}, "run_times": {"this_property": ["Our DFT code, r²SCAN single point (48 atoms, 16 k-points): 45 s on 4 vCPUs (AMD EPYC).", "Our DFT code, r²SCAN single point, 57 runs: from 18 s (48 atoms, 16 k-points) to 72 s (96 atoms, 8 k-points) on 16 vCPUs, summing to 37 min.", "Our DFT code, r²SCAN DFPT permittivity and Born charges with their ground state (48 atoms, 3×3×3 k-mesh, further k-points of its own for the field's response): 49 s on 16 vCPUs (AMD EPYC).", "phonopy, phonon spectrum and thermal properties from given force constants (48 atoms): 8 s on 4 vCPUs (AMD EPYC).", "phonopy, phonon density of states from given force constants (48 atoms): 3 s on 4 vCPUs (AMD EPYC).", "phonopy, phonon dispersion from given force constants (48 atoms): 4 s on 4 vCPUs (AMD EPYC).", "Together these used 10 vCPU-hours."]}}